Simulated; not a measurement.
{"formula": "EuAuSb", "space_group": "P6_3/mmc", "property": "sound speeds, the Debye temperature, and rough estimates of the thermal conductivity", "method": {"name": "Christoffel's equation for sound, starting from the crystal as relaxed in LAK", "program": "VASP 6.6.1", "in_general": "The elastic constants, from strained cells in the ground state's own method, give the speeds and the Debye temperature. Cahill's model gives the conductivity of a glass, and Slack's formula a rough one for the crystal, with no scattering calculated and the anharmonicity guessed from Poisson's ratio. In our test on 51 measured crystals, with r²SCAN's elastic constants, Slack's was typically off by a factor of 2.6, either way. The ground state's own program gives the stresses. Our own scripts fit the elastic constants to them, and apply the published formulas."}, "structure": {"cell": {"a": 4.783, "c": 8.632}, "sites": [["Eu", "2a", 0, 0, 0], ["Au", "2c", "1/3", "2/3", 0.25], ["Sb", "2d", "1/3", "2/3", 0.75]], "relaxed_in": "LAK", "starting_structure": "a measured one from the Crystallography Open Database"}, "values": {"longitudinal_sound_speed_of_a_polycrystal_in_km/s": null, "shear_sound_speed_of_a_polycrystal_in_km/s": null, "Debye_mean_of_the_sound_speeds_in_km/s": null, "highest_sound_speed_in_any_direction_in_km/s": null, "lowest_sound_speed_in_any_direction_in_km/s": null, "acoustic_impedance_of_a_polycrystal_in_MRayl": null, "Debye_temperature_from_the_elastic_constants_in_K": null, "least_lattice_thermal_conductivity_at_300_K_by_Cahill's_model_in_W/(m_K)": null, "lattice_thermal_conductivity_at_300_K_by_Slack's_formula_in_W/(m_K)": null}, "notes_on_the_results": {"notes": ["Sound, from the elastic constants by VASP's LAK: not settled, since a strained cell's calculation failed."]}, "run_times": {"this_calculation": ["The learned potential PET-OMat, finite-difference Hessian to precondition DFT's relaxation, 3 runs (6 atoms): 1 to 17 s each on 4 vCPUs (AMD EPYC), summing to 20 s.", "VASP, LAK relaxation in a fixed cell for the elastic constants, 2 runs (6 atoms, 1,568 k-points, spin-polarised, 1 step): 26 to 30 min each on 32 vCPUs (AMD EPYC).", "VASP, LAK relaxation in a fixed cell for the elastic constants, unfinished (6 atoms, 1,568 k-points, spin-polarised): 5.0 h on 32 vCPUs (AMD EPYC).", "Together these used 190 vCPU-hours."]}}